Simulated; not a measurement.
{"formula": "Pt12AuSb3", "space_group": "P4/mmm", "property": "Mössbauer parameters", "of": {"nucleus": "121Sb"}, "method": {"name": "r²SCAN", "program": "dft", "known_error": "In our tests its isomer shifts missed 16 measured ones by 0.5 mm/s on average, and its quadrupole couplings missed 83 measured ones of various elements, three of them Sb's, by 10% in the median."}, "notes": ["The parameters are for atoms at rest. Velocities are for the γ ray of 37.13 keV. The coupling is eQVzz, for the ground level's tabulated quadrupole moment Q of −543 mb (Stone, IAEA, INDC(NDS)-0833, 2021). A site's number counts its element's sites in the structure's order.", "The isomer shift is against InSb, from the density at the nucleus by a straight line that is fitted to the measured shifts of 16 sites. In our tests that line put InSb itself at +0.47 mm/s, and not at zero. How well it ranks similar crystals hasn't been tested.", "Spin–orbit coupling is left out, which can move the gradients at and beside Pt, Au and Sb. In our tests it moved some heavy elements' by next to nothing, and Bi's in Bi₂Se₃ by over half."], "caution": "Some of these results are doubtful; see the notes after them.", "values": {"sites": {"Sb1": {"isomer_shift_mm_per_s": 0.83, "quadrupole_coupling_mm_per_s": 0.08, "Vzz_1e21_V_per_m2": -0.175, "asymmetry": 0, "Vzz_axis": "along c"}, "Sb2": {"isomer_shift_mm_per_s": 0.59, "quadrupole_coupling_mm_per_s": 0.56, "Vzz_1e21_V_per_m2": -1.27, "asymmetry": 0, "Vzz_axis": "along c"}}, "mean_isomer_shift_mm_per_s": 0.67}, "structure": {"cell": {"a": 4.028, "c": 16.252}, "sites": [["Pt", "1a", 0, 0, 0], ["Pt", "1b", 0, 0, 0.5], ["Pt", "2g", 0, 0, 0.2574], ["Pt", "4i", 0, 0.5, 0.1237], ["Pt", "4i", 0, 0.5, 0.3776], ["Au", "1c", 0.5, 0.5, 0], ["Sb", "1d", 0.5, 0.5, 0.5], ["Sb", "2h", 0.5, 0.5, 0.235]], "relaxed_in": "r²SCAN", "starting_structure": "a calculated one from the Alexandria database"}, "ground_state": {"method": "r²SCAN", "program": "dft", "energy_above_hull_meV_per_atom": 70, "magnetic_order": "none"}, "notes_on_the_results": {"notes": ["At Sb1, a coarser mesh of k-points changes the quadrupole coupling by 0.01 mm/s.", "By Löwdin's projections, Sb1's valence shell holds 1.66 s and 3.02 p electrons, of which the p orbital along the axis of Vzz holds 1.00 electrons, and the two across it 1.01 each on average; Sb2's valence shell holds 1.67 s and 3.09 p electrons, of which the p orbital along the axis of Vzz holds 1.04 electrons, and the two across it 1.03 each on average. These counts move charge from anions to cations, so they compare only between sites with like neighbours, and to about 0.03 electron. In our tests an imbalance of under 0.2 electron followed the gradient poorly. In a few test crystals an s electron was worth about −19 mm/s of shift, and a p electron +1."]}, "run_times": {"this_property": ["r²SCAN single point with electric field gradients (16 atoms, 726 k-points): 35 s on 16 vCPUs (Intel Xeon).", "r²SCAN single point with electric field gradients (16 atoms, 324 k-points): 53 s on 4 vCPUs (Intel Xeon).", "r²SCAN single point (16 atoms, 864 k-points): 49 s on 16 vCPUs (Intel Xeon).", "Together these used 26 vCPU-minutes."]}}